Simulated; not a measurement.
{"formula": "Fe5Ge", "space_group": "Cmmm", "property": "magnetic moments under pressure", "method": {"name": "r²SCAN, from cells of slightly less and more volume with the shape and atoms relaxed, at 0 K", "program": "dft", "known_error": "In our tests of r²SCAN on three strongly magnetic metals, the net moment's fall with pressure was within 12% of the measured one in two of them, but three times too small in YFe₂, and in 29 crystals whose d ln m/d ln V was 1 or more, another meta-GGA found no magnetic order in half, and typically differed by a factor of two in the rest."}, "notes": ["The remaining notes are on the crystal's structure and ground state.", "r²SCAN puts the magnetic metals Cr, Fe and Co too low in energy beside many of their compounds, so one that has been made can seem unstable, most of all where that element is among its competing phases.", "r²SCAN can give a metal moments that are too large, or that the real one lacks, and can choose the wrong order."], "caution": "Some of these results are doubtful; see the notes after them.", "values": {"log_moment_slope_with_log_volume": 0.59, "hydrostatic_bulk_modulus_GPa": 164}, "structure": {"cell": {"a": 3.95, "b": 11.729, "c": 3.133}, "sites": [["Fe", "2a", 0, 0, 0], ["Fe", "4i", 0, 0.3305, 0], ["Fe", "4j", 0, 0.1638, 0.5], ["Ge", "2c", 0.5, 0, 0.5]], "relaxed_in": "r²SCAN", "starting_structure": "a calculated one from the Alexandria database"}, "ground_state": {"method": "r²SCAN", "program": "dft", "energy_above_hull_meV_per_atom": 30, "magnetic_order": "ferromagnetic"}, "notes_on_the_results": {"notes": ["With 2% less and more volume (steps of 0.02 in ln V), and the shape and atoms relaxed, in the same magnetic order, the pressure changes by +3.35 and −3.21 GPa, which is a bulk modulus of 164 GPa. Each 1% of volume changes a by 0.32%, b by 0.29% and c by 0.39%.", "The integral of the spin density's size, which is 2.43 μB per atom, changes by −1.29% when squeezed and by +1.07% when stretched, so d ln m/d ln V is 0.59. The net moment changes by −0.152 and +0.112 μB per formula unit.", "Its elastic constants didn't settle whether the structure is mechanically stable, and these results are for it with its symmetry kept.", "The remaining notes are on the crystal's structure and ground state.", "Another structure of this formula, one from OQMD in space group P-3m1, lies 22 meV per atom below the crystal."]}, "run_times": {"this_property": ["r²SCAN relaxation in a fixed cell, 8 runs (6 atoms, 1,188 k-points, spin-polarised): from 13 s (2 steps) to 20 s (3 steps) on 16 vCPUs (AMD EPYC), summing to 2.2 min."]}}